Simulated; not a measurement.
{"formula": "Sc3Au2Zn", "space_group": "P4/mmm", "property": "electric field gradients and quadrupole couplings", "method": {"name": "r²SCAN", "program": "dft", "known_error": "These runs use's own PAW data, which differ from the ground state's."}, "notes": ["The gradients are for atoms at rest. Vzz is the tensor's principal value of largest size. A coupling is the size of eQVzz/h, for the isotope's tabulated quadrupole moment Q (Stone, IAEA, INDC(NDS)-0833, 2021). A site's number counts its element's sites in the structure's order.", "Spin–orbit coupling is left out, which can move the gradients at and beside Au. In our tests it moved some heavy elements' by next to nothing, and Bi's in Bi₂Se₃ by over half."], "caution": "Some of these results are doubtful; see the notes after them.", "values": {"sites": {"Sc1": {"Vzz_1e21_V_per_m2": -0.18, "asymmetry": 0.0, "isotope": "45Sc", "quadrupole_coupling_size_MHz": 0.967, "highest_NQR_line_MHz": 0.207}, "Sc2": {"Vzz_1e21_V_per_m2": 0.27, "asymmetry": 0.0, "isotope": "45Sc", "quadrupole_coupling_size_MHz": 1.44, "highest_NQR_line_MHz": 0.308}, "Au": {"Vzz_1e21_V_per_m2": -4.56, "asymmetry": 0.0, "Vzz_axis": "along c", "isotope": "197Au", "quadrupole_coupling_size_MHz": 60.3, "highest_NQR_line_MHz": 30.1}, "Zn": {"Vzz_1e21_V_per_m2": 1.73, "asymmetry": 0.0, "isotope": "67Zn", "quadrupole_coupling_size_MHz": 5.11, "highest_NQR_line_MHz": 1.53}}}, "structure": {"cell": {"a": 3.377, "c": 10.03}, "sites": [["Sc", "1a", 0, 0, 0], ["Sc", "2g", 0, 0, 0.3365], ["Au", "2h", 0.5, 0.5, 0.1735], ["Zn", "1d", 0.5, 0.5, 0.5]], "relaxed_in": "r²SCAN", "starting_structure": "a calculated one from the Open Quantum Materials Database"}, "ground_state": {"method": "r²SCAN", "program": "dft", "energy_above_hull_meV_per_atom": 9, "magnetic_order": "none"}, "notes_on_the_results": {"notes": ["By Löwdin's projections in the DFT code, Au's d orbitals hold 9.60 electrons, and dxy + dx²−y² − (dxz + dyz)/2 − dz² is 0.00, with z along the axis of Vzz. These counts move charge from anions to cations, so they compare only between sites with like neighbours, and to about 0.03 electron. A positive imbalance makes Vzz more positive, but uneven p orbitals, which aren't counted, often outweigh it.", "The gradient at Au is less sure than the known error says. Those of linear gold(I) were 11 to 38% too small, and those of square-planar gold(III) up to 1.9 mm/s off, most of all where the measured one is near zero.", "At Sc1, Sc2 and Zn, a coarser mesh of k-points may change the gradient by up to a quarter, or by 0.04 × 10²¹ V/m² where it is small."]}, "run_times": {"this_property": ["r²SCAN single point with electric field gradients (6 atoms, 3,468 k-points): 56 s on 4 vCPUs (Intel Xeon).", "r²SCAN single point with electric field gradients on a coarser k-mesh as a check (6 atoms, 1,568 k-points): 13 s on 4 vCPUs (Intel Xeon).", "r²SCAN single point (6 atoms, 768 k-points): 15 s on 4 vCPUs (AMD EPYC).", "Together these used 5.6 vCPU-minutes."]}}